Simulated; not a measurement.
{"formula": "WRu5Si4", "space_group": "P4/mmm", "property": "optical response and colour of a metal", "method": {"name": "r²SCAN", "program": "dft", "known_error": "In our tests on 21 metals, its reflectance near 633 nm missed the measured one by 4 percentage points in the median, but by 19 to 28 in copper, TiN and AuAl₂, and in an earlier test by 38 in VN."}, "notes": ["The spectrum is that of independent particles, without local fields or spin–orbit coupling. The free electrons' damping isn't calculated, but taken as 0.1 eV. The transitions between bands are smeared by 0.1 eV, and their lifetimes, which would smooth peaks and dips, are left out.", "A reflectance is a flat surface's at normal incidence, and the colour is that of its mirror reflection in daylight. They and ε are means over polarisations. The film is free-standing and has that mean ε, and the sunlight is AM1.5G. The sphere is far smaller than the wavelength, and a value for a range is a mean over photon energy.", "The lowest plasmon is taken as the first energy at which ε₁ rises through zero with an ε₂ under 2, or under 5 if that zero is sharp."], "structure": {"cell": {"a": 2.882, "c": 15.391}, "sites": [["W", "1a", 0, 0, 0], ["Ru", "1d", 0.5, 0.5, 0.5], ["Ru", "2h", 0.5, 0.5, 0.1224], ["Ru", "2h", 0.5, 0.5, 0.3111], ["Si", "2g", 0, 0, 0.2109], ["Si", "2g", 0, 0, 0.4041]], "relaxed_in": "r²SCAN", "starting_structure": "a calculated one from the Alexandria database"}, "values": {"unscreened_plasma_energy_of_free_electrons_eV": 5.41, "least_unscreened_plasma_energy_over_polarisations_eV": 3.69, "polarisation_of_plasmon_and_onset": "across c", "lowest_plasmon_eV": null, "interband_onset_eV": null, "reflectance_percent": {"450 nm": 47, "550 nm": 49, "633 nm": 45, "650 nm": 45}, "permittivity_at_633_nm": {"ε1": 11, "ε2": 17}, "interband_ε2": {"0.5 eV": 23, "0.75 eV": 14, "1 eV": 22, "1.25 eV": 12, "1.5 eV": 11, "2 eV": 17, "3 eV": 18, "5 eV": 11}, "colour_CIELAB": {"L*": 75, "a*": -1, "b*": 1, "C*": 2}, "sunlight_absorbed_by_an_opaque_piece_percent": 46, "daylight_through_a_10_nm_film_percent": 23, "width_of_hyperbolic_range_eV": 0.03, "absorption_of_a_small_sphere_in_water_um2_per_um3": {"400 to 700 nm": 9.9, "700 to 1350 nm": 7.7}, "mean_interband_ε2_from_800_to_2500_nm": 16}, "ground_state": {"method": "r²SCAN", "program": "dft", "energy_above_hull_meV_per_atom": 2, "magnetic_order": "none"}, "notes_on_the_results": {"notes": ["The free electrons' plasma energy is 5.41 eV (6.1 across c and 3.7 along c). The plasmon is given for light polarised across c, where the crystal conducts best. That polarisation's ε₁ first rises through zero at 1.35 eV, but with an ε₂ of 9.1 that is too damped to count as a plasmon. That polarisation has no plasmon up to 24 eV.", "Up to 8 eV, the mean ε₂ of the transitions between bands has local peaks of 27 at 0.9 eV and 21 at 3.2 eV. For light polarised across c, the ε₂ of the transitions between bands is already over 1 at 0.3 eV, the lowest energy that is looked at, so no onset is given.", "At 633 nm, depending on the polarisation, it reflects 46% across c and 44% along c, a contrast of 3 points by the unrounded values.", "Between 0.5 and 5 eV, a small sphere of it in water absorbs with its most prominent peak at 1.30 eV, where its cross-section for each volume is 12 μm² per μm³ and ε is −2.4 + 8.9i for the polarisation that absorbs most. By 5 eV that cross-section has risen further, to 47. The sphere's plasmon needs ε₁ near −3.5 and a small ε₂.", "From 3.91 eV to 4.70 eV, ε₁ is negative for one polarisation and positive for another, and that is the widest of several such stretches. But to count as hyperbolic it has to be larger in size than ε₂ in both, and no such range is 0.05 eV wide. Within that stretch it comes nearest at 4.52 eV, where ε is −1.6 + 12i across c and 0.88 + 14i along c."]}, "run_times": {"this_property": ["r²SCAN single point with independent-particle optics (10 atoms, 484 k-points, 71 empty bands, k·p interpolation between the k-points): 26 min on 4 vCPUs (AMD EPYC)."]}}